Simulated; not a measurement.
{"formula": "Sc4CNS2", "space_group": "P-3m1", "property": "relaxed structure and formation energy", "method": {"name": "r²SCAN", "program": "dft", "known_error": "On compounds other than oxides and halides in our tests, it missed measured formation enthalpies by 0.06 eV per atom and volumes by 1.6% on average. Its competing phases and elements may have used any of our builds. Put on one zero, their energies agreed within 0.13 meV per atom in nine of ten, but about one magnetic run in fifty ended in another state."}, "notes": ["A learned potential took the relaxation's first steps, and DFT finished it. No distortion of lower symmetry was looked for, except any that an order of spins or orbitals brings, so the crystal may be unstable against one.", "The hull is built from a list of measured and predicted phases of these elements, in the same method. Most of those were relaxed by a learned potential and then loosely by DFT, which in a few left the potential's cell as it was.", "In our tests the cohesive energies of 22 transition metals missed by 0.4 eV per atom on average, and a compound carries its elements' errors in proportion.", "The states at the Fermi level are averaged over about 0.1 eV.", "A label such as Sc1 counts that element's sites, in the structure's order.", "The formation energy is relative to hcp Sc (ferromagnetic in r²SCAN, unlike the real metal; the moments lower that metal by about 40 meV per Sc atom), graphite, N₂ molecules and orthorhombic S₈.", "Our list of phases has no other structure of this formula, so none was compared."], "values": {"formation_energy_eV_per_atom": -1.834, "energy_above_hull_meV_per_atom": 43, "cohesive_energy_eV_per_atom": 6.14, "band_gap_eV": 0.0, "states_at_fermi_level_per_eV_per_atom": 0.27, "unenhanced_sommerfeld_coefficient_mJ_per_K2_per_mol_of_atoms": 0.65, "density_g_per_cm3": 3.78, "volume_Å3_per_atom": 14.84, "magnetic_order": "none", "dimensions_of_bonding": 3, "is_polar": false, "nearest_neighbours_Å": {"Sc–N": 2.3, "Sc–C": 2.31, "Sc–S": 2.6}, "neighbours": {"Sc1": "3 C at 2.31 Å, 3 S at 2.67 Å and 10 Sc (3 at 3.12, 6 at 3.41 and 1 at 3.50 Å) [ScC₃S₃ octahedron, angles 79 to 95°]", "Sc2": "3 N at 2.30 Å, 3 S at 2.60 Å and 10 Sc (3 at 3.09, 6 at 3.41 and 1 at 3.50 Å) [ScN₃S₃ octahedron, angles 82 to 96°]", "C": "6 Sc at 2.31 Å", "N": "6 Sc at 2.30 Å", "S": "6 Sc (3 at 2.60 and 3 at 2.67 Å)"}, "lowest_mixture_of_other_formulas": [{"formula": "Sc3CS2", "space_group": "C2/m", "share_of_atoms": 0.75, "formation_energy_eV_per_atom": -1.777, "structure_is_by_analogy": true}, {"formula": "ScN", "space_group": "Fm-3m", "share_of_atoms": 0.25, "formation_energy_eV_per_atom": -2.18, "structure_is_from": "the Materials Project"}], "energy_above_that_mixture_meV_per_atom": 43}, "structure": {"cell": {"a": 3.407, "c": 11.815}, "sites": [["Sc", "2d", "1/3", "2/3", 0.1027], ["Sc", "2d", "1/3", "2/3", 0.3991], ["C", "1a", 0, 0, 0], ["N", "1b", 0, 0, 0.5], ["S", "2d", "1/3", "2/3", 0.7447]], "relaxed_in": "r²SCAN", "before_relaxation": {"source": "a calculated one from the Open Quantum Materials Database", "space_group": "P-3m1", "cell": {"a": 3.404, "c": 11.848}, "sites": [["Sc", "2d", "1/3", "2/3", 0.1025], ["Sc", "2d", "1/3", "2/3", 0.3988], ["C", "1a", 0, 0, 0], ["N", "1b", 0, 0, 0.5], ["S", "2d", "1/3", "2/3", 0.7451]]}}, "notes_on_the_results": {"notes": ["Through its 3 C and 3 S, Sc1 shares a face with 1 Sc, edges with 9 Sc, and corners with 9 Sc (Sc–C/S–Sc 136 to 180°). Through its 3 N and 3 S, Sc2 shares a face with 1 Sc, edges with 9 Sc, and corners with 9 Sc (Sc–N/S–Sc 136 to 180°).", "No lower state came from starting with parallel spins."]}, "run_times": {"relaxation_and_ground_state": ["The learned potential PET-MAD, first guess at the structure, which DFT may not use (8 atoms): 11 s on 4 vCPUs (AMD EPYC).", "r²SCAN single point, 5 runs (8 atoms): from 5 s (300 k-points, light settings) to 11 s (98 k-points, spin-polarised) on 4 vCPUs (AMD EPYC), summing to 45 s.", "r²SCAN relaxation (8 atoms, 450 k-points, 6 steps): 9 s on 16 vCPUs (AMD EPYC).", "r²SCAN single point with band energies (8 atoms, 576 k-points, bands at 246 k-points): 7 s on 16 vCPUs (AMD EPYC).", "Together these used 8.0 vCPU-minutes."]}}